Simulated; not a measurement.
{"formula": "BiFeO3", "space_group": "R3c", "property": "orbital make-up of the electronic states", "method": {"name": "r²SCAN+U (U = 2.5 eV on Fe), with Löwdin's projections of the states", "program": "our DFT code", "known_error": "In our tests on eleven compounds of Cr to Ni, VASP's U, which acts on other orbitals than our DFT code's, gave the d states 1 to 9 points more of the valence edge, in one made the lowest empty state another band's, and moved the d states' centre up by up to 0.4 eV and the anion's p down by up to 0.6 in the five where those were compared, while another choice of orbitals often changes a share by 10 to 60% of itself."}, "notes": ["Our DFT code projects the states on free atoms' orbitals, made orthogonal by Löwdin's method, and our own script averages over energy, so counts and shares are approximate.", "A shell's centre is the mean energy of the middle 80% of its filled states, over all its element's atoms, and its marks are the means around their 10% and 90% points. Its count includes its share of the bonds, so a formally empty shell has one too.", "What a shell has below the lowest energy that is counted, as in the 2s bands of N, O and F, is left out, so its count can be short.", "Energies are from the valence-band top, and states are counted down to −12 eV, or −17 for Bi 6s. A shell may have gaps between its marks, so its centre is a mean and needn't be a level. Weight in a distant band can pull a mark far out, and the centre too.", "The U lowers the filled states of the shell that it acts on and raises the empty ones, so these figures depend on its size.", "The shares of the highest filled and the lowest empty state are means over any states that are degenerate with them. Those within 0.3 eV can differ, since a flatter band nearby can outweigh that state.", "The rest of the states lies in shells that aren't named, such as most elements' outer s, or in no orbital, as between the atoms. Most metals' empty p shells aren't projected on, so their neighbours' counts and shares take in part of that weight.", "These states are calculated without spin–orbit coupling, which would split Bi 6p.", "The remaining notes are on the crystal's structure and ground state.", "In our tests on oxides, the gap in r²SCAN with a U missed measured ones by 0.5 eV on average, and was about as often too wide as too narrow.", "r²SCAN+U can choose the wrong magnetic order, or give one to a crystal that really has none."], "structure": {"cell": {"a": 5.586, "c": 13.906}, "sites": [["Bi", "6a", 0, 0, 0], ["Fe", "6a", 0, 0, 0.2207], ["O", "18b", 0.1094, 0.352, 0.2854]], "relaxed_in": "r²SCAN+U (U = 2.5 eV on Fe)", "starting_structure": "a measured one from the Crystallography Open Database"}, "values": {"filled_shells": {"Bi 6s": {"electrons_per_atom": 1.8, "centre_eV": -8.35, "lower_mark_eV": -9.8, "upper_mark_eV": -0.9}, "Bi 6p": {"electrons_per_atom": 1.3, "centre_eV": -3.58, "lower_mark_eV": -5.7, "upper_mark_eV": -1.6}, "Fe 3d": {"electrons_per_atom": 5.7, "centre_eV": -5.51, "lower_mark_eV": -6.7, "upper_mark_eV": -1.5}, "O 2p": {"electrons_per_atom": 5.1, "centre_eV": -2.64, "lower_mark_eV": -5.7, "upper_mark_eV": -0.6}}, "shares_within_0.3_eV_of_the_valence_band_top_percent": {"O 2p": 80, "Bi 6s": 9, "Fe 3d": 7, "Bi 6p": 2, "the rest": 2}, "shares_within_0.3_eV_of_the_conduction_band_bottom_percent": {"Fe 3d": 88, "O 2p": 7, "Bi 6p": 4, "the rest": 2}, "shares_of_the_highest_filled_state_percent": {"O 2p": 83, "Fe 3d": 7, "Bi 6s": 7, "Bi 6p": 1, "the rest": 2}, "shares_of_the_lowest_empty_state_percent": {"Fe 3d": 78, "Bi 6p": 12, "O 2p": 8, "the rest": 2}}, "ground_state": {"method": "r²SCAN+U", "program": "our DFT code", "energy_above_hull_meV_per_atom": 4, "magnetic_order": "antiferromagnetic"}, "run_times": {"this_property": ["Our DFT code, r²SCAN+U single point with density of states (10 atoms, 6×6×6 k-mesh, 12×12×12 k-mesh for the density of states, spin-polarised): 37 s on 16 vCPUs (AMD EPYC)."]}}